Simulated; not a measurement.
{"material": "amorphous Sn₆₁Al₂₃Ge₁₆ oxide", "family": "amorphous oxide semiconductors", "design": {"base": "Sn", "second": "Ge", "second_percent": 16, "third": "Al", "third_percent": 23, "fourth": null, "fourth_percent": 0}, "nominal_atomic_percent": {"Al": 7.97, "Ge": 5.55, "O": 65.34, "Sn": 21.14}, "method": "One cell of this glass, which learned potentials quenched from the melt and DFT then relaxed. One cell's values scatter about the glass's. Springs kept the hot anions from pairing. So fast a quench leaves more disorder than a real glass has, and the composition may really crystallise or unmix. VASP then calculated the cells in r²SCAN+rVV10 at one k-point, without spin. A cell counts as relaxed if no force is over 0.15 eV/Å. A learned potential proposes how the ions follow a strain or a field, and directions in which it slides are pinned. That can leave one cell's modulus a fifth too high. The moduli are Voigt's averages, an upper bound. Neighbours are counted within 1.32 times the cation's usual distance to its three nearest anions, and their means are over the cations. The mean bond length averages each kind of bond's median. The formation energy is from the elements' crystals and molecules, whose runs had their own cutoff and k-meshes, with no correction. The electrons' responses are plain r²SCAN's. The spectrum is of independent electrons on a finer mesh, with the empty bands raised by HSE06's shift. Tauc's line is fitted where α is 30,000 to 200,000 per cm, and no gap is given where it ends well below the cells' lowest transitions. The index is at 633 nm, from ε∞ in a finite field, with that spectrum's dispersion.", "check_against_measurements": {"summary": "Against measurements on dense films and bulk glasses of oxides and oxynitrides, this method's mean error, and its root-mean-square error in a change, were: density 1% low and 5% (45 cases); Young's modulus 18% low and 21% (29 cases); index 1% high and 3% (34 cases); dielectric constant κ 3% low and 37% (76 cases); Tauc gap 13% low and 23% (31 cases, and 1 with no value). Over amorphous materials of all sorts, they were 1% high and 2% for 50 bond lengths, and 1% high and 13% for 53 coordination numbers. No formation energy or thermal conductivity was compared.", "properties": {"density": {"bar": "met", "least_change_taken_as_resolved": "12%"}, "Young's modulus": {"bar": "missed, with an error in a change of 21% (23% among films), against a bar of 11% and 64% for predicting no change", "least_change_taken_as_resolved": "26%"}, "refractive index": {"bar": "missed, with an error in a change of 4.1% among films, against a bar of 3.5% and 19% for predicting no change", "least_change_taken_as_resolved": "7%"}, "dielectric constant κ": {"bar": "missed, with an error in a change of 37% (45% among films), against a bar of 15% and 90% for predicting no change", "least_change_taken_as_resolved": "57%"}, "mean bond length": {"bar": "missed, with an error in a change of 2.7% among films, against a bar of 2% and 22% for predicting no change", "least_change_taken_as_resolved": "4%"}, "mean coordination number": {"bar": "missed, with an error in a change of 13% (15% among films), against a bar of 10% and 69% for predicting no change", "least_change_taken_as_resolved": "17%"}}}, "atoms_in_the_cell": {"Al": 8, "Ge": 5, "O": 64, "Sn": 21}, "density_g_per_cm3": 5.801, "youngs_modulus_gpa": 133.465, "mean_coordination": 5.529, "mean_bond_length_angstrom": 1.998, "formation_energy_ev_per_atom": -2.022, "static_dielectric_constant": 12.806, "refractive_index": 1.985, "tauc_gap_ev": 2.569, "bulk_modulus_gpa": 123.973, "shear_modulus_gpa": 50.533, "electronic_dielectric_constant": 3.778, "hse06_gap_between_levels_at_gamma_ev": 2.236, "failures": [], "structure_from_the_learned_potential": {"cubic_cell_side_angstrom": 10.56, "positions_angstrom": {"Al": [[4.327, 0.346, 0.331], [8.134, 7.203, 5.21], [8.3, 4.301, 5.571], [6.979, 10.051, 0.569], [1.96, 3.963, 9.555], [3.449, 7.485, 3.101], [4.078, 8.678, 9.509], [4.263, 6.043, 0.578]], "Ge": [[7.939, 9.537, 3.692], [3.59, 4.298, 3.619], [1.134, 6.111, 1.233], [1.491, 0.159, 5.768], [8.506, 1.439, 9.996]], "O": [[5.99, 3.182, 0.115], [3.574, 4.404, 10.452], [9.102, 3.148, 4.417], [5.357, 9.43, 10.469], [6.098, 6.06, 0.304], [3.248, 0.623, 5.566], [8.627, 3.168, 9.784], [0.249, 6.824, 8.348], [1.489, 7.73, 3.54], [1.083, 5.369, 6.077], [1.73, 2.306, 10.318], [4.975, 4.191, 2.586], [1.562, 0.2, 3.782], [10.35, 2.484, 2.31], [3.098, 3.997, 8.059], [3.074, 9.146, 2.269], [0.836, 5.039, 10.49], [0.483, 9.13, 9.188], [3.762, 7.065, 9.825], [9.992, 1.078, 9.029], [5.835, 0.835, 1.128], [5.728, 10.453, 6.407], [8.241, 5.889, 6.724], [10.337, 10.449, 6.497], [2.778, 6.343, 1.69], [6.685, 3.728, 5.332], [4.206, 1.456, 9.43], [7.3, 0.283, 9.254], [3.88, 9.295, 7.809], [6.302, 4.634, 8.553], [9.077, 3.612, 6.985], [7.961, 8.402, 0.358], [9.913, 7.625, 5.562], [5.191, 2.303, 7.23], [3.219, 5.951, 4.254], [4.972, 7.024, 2.231], [2.206, 3.612, 2.826], [8.457, 0.559, 0.903], [5.267, 1.448, 3.888], [6.309, 6.931, 5.491], [8.838, 8.563, 8.044], [6.222, 8.179, 7.823], [9.731, 9.923, 3.288], [8.977, 5.555, 4.429], [3.501, 1.204, 1.846], [3.667, 3.581, 5.215], [0.312, 5.422, 2.683], [8.08, 1.217, 6.791], [1.886, 0.894, 7.709], [8.667, 5.911, 9.484], [8.141, 7.699, 3.441], [4.203, 8.731, 4.413], [0.608, 3.605, 8.314], [7.784, 9.064, 5.464], [7.819, 0.795, 4.079], [0.826, 0.257, 1.107], [8.346, 5.698, 1.551], [4.259, 6.493, 6.988], [0.59, 1.846, 5.418], [2.955, 9.959, 10.179], [0.289, 7.695, 0.993], [7.683, 3.252, 1.935], [1.797, 8.964, 6.124], [6.747, 9.381, 2.356]], "Sn": [[7.433, 4.596, 0.017], [3.746, 0.047, 3.611], [9.779, 1.348, 3.893], [1.289, 0.343, 9.642], [6.438, 1.802, 5.617], [1.68, 2.086, 1.732], [4.869, 8.381, 6.231], [9.864, 5.093, 8.084], [0.164, 8.541, 7.19], [4.79, 3.386, 9.088], [10.144, 1.947, 7.217], [3.974, 0.741, 7.51], [6.911, 7.285, 1.81], [0.983, 9.276, 2.367], [9.545, 7.798, 9.857], [0.44, 6.362, 4.5], [3.034, 5.049, 6.356], [5.871, 2.491, 2.118], [7.497, 9.899, 7.419], [6.34, 6.191, 7.402], [9.167, 4.271, 2.74]]}}, "structure_relaxed_by_dft": {"cubic_cell_side_angstrom": 10.545, "positions_angstrom": {"Al": [[4.312, 0.33, 0.334], [8.128, 7.193, 5.187], [8.283, 4.314, 5.572], [6.961, 10.025, 0.562], [1.962, 3.945, 9.55], [3.445, 7.475, 3.103], [4.043, 8.648, 9.501], [4.249, 6.024, 0.58]], "Ge": [[7.925, 9.526, 3.684], [3.584, 4.295, 3.617], [1.134, 6.101, 1.227], [1.497, 0.186, 5.767], [8.489, 1.434, 9.996]], "O": [[6.002, 3.172, 0.107], [3.577, 4.377, 10.452], [9.061, 3.146, 4.424], [5.34, 9.396, 10.443], [6.082, 6.053, 0.3], [3.258, 0.633, 5.554], [8.627, 3.166, 9.786], [0.286, 6.83, 8.326], [1.487, 7.721, 3.528], [1.059, 5.347, 6.079], [1.732, 2.299, 10.312], [4.981, 4.191, 2.595], [1.567, 0.226, 3.77], [10.33, 2.485, 2.32], [3.099, 3.993, 8.058], [3.073, 9.134, 2.267], [0.837, 5.027, 10.466], [0.473, 9.133, 9.172], [3.72, 7.036, 9.817], [9.973, 1.078, 9.018], [5.821, 0.821, 1.126], [5.719, 10.439, 6.396], [8.241, 5.904, 6.705], [10.311, 10.444, 6.464], [2.778, 6.317, 1.702], [6.654, 3.76, 5.372], [4.207, 1.437, 9.418], [7.288, 0.27, 9.247], [3.878, 9.27, 7.803], [6.293, 4.632, 8.541], [9.059, 3.626, 6.985], [7.945, 8.385, 0.357], [9.91, 7.622, 5.543], [5.187, 2.305, 7.227], [3.195, 5.946, 4.263], [4.965, 7.002, 2.239], [2.207, 3.605, 2.813], [8.444, 0.546, 0.918], [5.259, 1.455, 3.882], [6.296, 6.908, 5.452], [8.826, 8.549, 8.024], [6.223, 8.149, 7.802], [9.718, 9.912, 3.292], [8.962, 5.55, 4.418], [3.498, 1.205, 1.839], [3.656, 3.567, 5.216], [0.314, 5.406, 2.68], [8.071, 1.225, 6.787], [1.889, 0.894, 7.689], [8.681, 5.903, 9.456], [8.146, 7.686, 3.418], [4.2, 8.719, 4.403], [0.622, 3.588, 8.297], [7.769, 9.044, 5.455], [7.797, 0.799, 4.081], [0.813, 0.255, 1.102], [8.345, 5.683, 1.531], [4.248, 6.472, 6.968], [0.597, 1.875, 5.415], [2.939, 9.937, 10.165], [0.287, 7.686, 0.988], [7.663, 3.242, 1.959], [1.809, 8.963, 6.11], [6.716, 9.366, 2.357]], "Sn": [[7.428, 4.604, 10.535], [3.751, 0.048, 3.604], [9.757, 1.351, 3.908], [1.283, 0.351, 9.626], [6.431, 1.816, 5.61], [1.669, 2.069, 1.742], [4.862, 8.363, 6.22], [9.895, 5.103, 8.049], [0.171, 8.543, 7.171], [4.789, 3.37, 9.076], [10.118, 1.958, 7.213], [3.977, 0.73, 7.499], [6.901, 7.271, 1.806], [0.975, 9.27, 2.369], [9.532, 7.793, 9.834], [0.445, 6.351, 4.491], [3.016, 5.03, 6.356], [5.856, 2.485, 2.103], [7.486, 9.883, 7.402], [6.333, 6.166, 7.361], [9.148, 4.265, 2.739]]}}, "run_times": ["melt and quench on the learned potential PET-MAD-S 1.6 (with VASP's single points, to correct its pressure), 6 runs (98 to 101 atoms): 2,113 to 5,078 s each on 16 vCPUs (AMD EPYC, Intel Xeon).", "r²SCAN+rVV10 relaxation in VASP, 6 runs (98 to 101 atoms): 427 to 757 s each on 16 vCPUs (AMD EPYC, Intel Xeon).", "r²SCAN response to a field in VASP, 4 runs (98 to 101 atoms): 1,243 to 2,356 s each on 16 vCPUs (AMD EPYC).", "r²SCAN+rVV10 force constants in VASP, 4 runs (98 to 101 atoms): 852 to 1,578 s each on 16 vCPUs (AMD EPYC, Intel Xeon).", "r²SCAN+rVV10 elastic constants in VASP, 5 runs (98 to 101 atoms): 1,865 to 3,131 s each on 16 vCPUs (AMD EPYC, Intel Xeon).", "HSE06 levels in VASP, 4 runs (98 to 101 atoms): 223 to 267 s each on 16 vCPUs (AMD EPYC).", "r²SCAN optical spectrum in VASP, 4 runs (98 to 101 atoms): 931 to 2,336 s each on 16 vCPUs (AMD EPYC, Intel Xeon).", "r²SCAN+rVV10 elastic constants in VASP, with no result: 2,192 s on 16 vCPUs (AMD EPYC)."]}